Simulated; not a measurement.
{"formula": "Ni2TaAl", "space_group": "P6_3/mmc", "property": "electric field gradients and quadrupole couplings", "method": {"name": "r²SCAN", "program": "our DFT code", "known_error": "In our tests on 74 crystals, none a known magnet or with a U, 83 quadrupole couplings lay typically 10% from the measured ones, but small ones can be far off, and in four salts with nearly degenerate d orbitals Fe's Mössbauer splittings were mostly 1.6 to 3 times too large."}, "notes": ["The gradients are for atoms at rest. Vzz is the tensor's principal value of largest size. A coupling is the size of eQVzz/h, for the isotope's tabulated quadrupole moment Q (Stone, IAEA, INDC(NDS)-0833, 2021).", "Spin–orbit coupling is left out, which can move the gradients at and beside Ta. In our tests it moved some heavy elements' by next to nothing, and Bi's in Bi₂Se₃ by over half.", "The gradient at Ni is less sure than the known error says. In our repeats of gradients over 0.3 × 10²¹ V/m² that passed our other checks, our DFT code's and VASP's sizes differed by over a quarter at 17 of 48 sites of Ni and 12 of 44 of Ir, against 4% of all others.", "The gradients are those of the magnetic state, whose order, uneven filling of the orbitals or slight distortion can give a site a gradient or an asymmetry that the structure's symmetry forbids. Where it makes a site's atoms differ, the largest is given. An NQR line leaves out the hyperfine field of that order, which would split it."], "caution": "Some of these results are doubtful; see the notes after them.", "values": {"sites": {"Ni": {"Vzz_1e21_V_per_m2": 0.12, "asymmetry": 0.0, "isotope": "61Ni", "quadrupole_coupling_size_MHz": 0.47, "highest_NQR_line_MHz": 0.235}, "Ta": {"Vzz_1e21_V_per_m2": -27.1, "asymmetry": 0.0, "isotope": "181Ta", "quadrupole_coupling_size_MHz": 2075, "highest_NQR_line_MHz": 445}, "Al": {"Vzz_1e21_V_per_m2": 4.21, "asymmetry": 0.0, "Vzz_axis": "along c", "isotope": "27Al", "quadrupole_coupling_size_MHz": 14.9, "highest_NQR_line_MHz": 4.48}}}, "structure": {"cell": {"a": 4.007, "c": 7.651}, "sites": [["Ni", "4f", "1/3", "2/3", 0.5861], ["Ta", "2c", "1/3", "2/3", 0.25], ["Al", "2a", 0, 0, 0]], "relaxed_in": "r²SCAN", "starting_structure": "a calculated one from the Alexandria database"}, "ground_state": {"method": "r²SCAN", "program": "our DFT code", "energy_above_hull_meV_per_atom": 0, "magnetic_order": "ferromagnetic", "kind_of_order_is_decided_in_this_method": false}, "notes_on_the_results": {"notes": ["By Löwdin's projections, Al's p orbital along the axis of Vzz holds 0.79 electrons, and the two across it 0.97 each on average. These counts move charge from anions to cations, so they compare only between sites with like neighbours, and to about 0.03 electron. In our tests an imbalance of under 0.2 electron followed the gradient poorly.", "At Ni and Ta, a coarser mesh of k-points may change the gradient by up to a quarter, or by 0.04 × 10²¹ V/m² where it is small.", "The remaining notes are on the crystal's structure and ground state.", "The magnetic order is undecided, since the lowest states are too close to rank with confidence. DFT often gives a metal weak moments that the real one lacks, so this one's may not be real."]}, "run_times": {"this_property": ["Our DFT code, r²SCAN single point with electric field gradients, 2 runs (8 atoms, spin-polarised): 74 s (2,304 k-points) and 84 s (4,400 k-points) on 16 vCPUs (Intel Xeon).", "Our DFT code, r²SCAN single point (8 atoms, 1,008 k-points, spin-polarised): 2.0 min on 4 vCPUs (Intel Xeon).", "Together these used 50 vCPU-minutes."]}}